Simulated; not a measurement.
{"formula": "CH4BaN6O4", "space_group": "P-1", "property": "electric field gradients and quadrupole couplings", "method": {"name": "r²SCAN+rVV10", "program": "dft", "known_error": "In our tests on 74 crystals, 83 quadrupole couplings of various elements lay typically 10% from the measured ones, and within 25% four times in five, though small ones can be far off."}, "notes": ["The gradients are for atoms at rest. Vzz is the tensor's principal value of largest size. A coupling is the size of eQVzz/h, for the isotope's tabulated quadrupole moment Q (Stone, IAEA, INDC(NDS)-0833, 2021). A site's number counts its element's sites in the structure's order.", "Our tests had no ²H, and no ¹⁴N in a molecule. Where water or a CH₃, NH₃ or NH₄ group turns, a measured coupling is an average, and can be far smaller.", "The remaining notes are on the crystal's structure and ground state.", "The gap in r²SCAN+rVV10 is typically 20 to 30% too narrow, by our tests."], "caution": "Some of these results are doubtful; see the notes after them.", "structure": {"cell": {"a": 6.569, "b": 7.137, "c": 8.177, "alpha": 103.29, "beta": 98.14, "gamma": 113.06}, "sites": [["Ba", "2i", 0.1592, 0.1315, 0.2986], ["C", "2i", 0.2481, 0.4778, 0.9305], ["O", "2i", 0.2148, 0.9307, 0.5551], ["O", "2i", 0.2217, 0.9846, 0.961], ["O", "2i", 0.2279, 0.5694, 0.3581], ["O", "2i", 0.3466, 0.801, 0.2169], ["N", "2i", 0.1771, 0.3079, 0.7876], ["N", "2i", 0.2003, 0.4431, 0.0825], ["N", "2i", 0.2606, 0.3893, 0.6667], ["N", "2i", 0.2606, 0.6088, 0.2173], ["N", "2i", 0.3699, 0.6597, 0.898], ["N", "2i", 0.3754, 0.5979, 0.7318], ["H", "2i", 0.2256, 0.7995, 0.496], ["H", "2i", 0.2668, 0.8683, 0.9566], ["H", "2i", 0.3611, 0.0222, 0.6411], ["H", "2i", 0.3674, 0.1109, 0.9795]], "relaxed_in": "r²SCAN+rVV10", "starting_structure": "a calculated one from the Materials Cloud three-dimensional crystals database, as copied in the data set Massive Atomic Diversity"}, "values": {"sites": {"Ba": {"Vzz_1e21_V_per_m2": 6.6, "asymmetry": 0.28, "isotope": "137Ba", "quadrupole_coupling_size_MHz": 37.7, "highest_NQR_line_MHz": 19.1}, "C": {"Vzz_1e21_V_per_m2": 0.88, "asymmetry": 0.81}, "O1": {"Vzz_1e21_V_per_m2": -13.0, "asymmetry": 0.85, "isotope": "17O", "quadrupole_coupling_size_MHz": 8.03, "highest_NQR_line_MHz": 2.18}, "O2": {"Vzz_1e21_V_per_m2": -12.5, "asymmetry": 0.82, "isotope": "17O", "quadrupole_coupling_size_MHz": 7.73, "highest_NQR_line_MHz": 2.1}, "O3": {"Vzz_1e21_V_per_m2": 22.5, "asymmetry": 0.58, "isotope": "17O", "quadrupole_coupling_size_MHz": 13.9, "highest_NQR_line_MHz": 3.94}, "O4": {"Vzz_1e21_V_per_m2": 22.4, "asymmetry": 0.77, "isotope": "17O", "quadrupole_coupling_size_MHz": 13.9, "highest_NQR_line_MHz": 3.81}, "N1": {"Vzz_1e21_V_per_m2": -7.57, "asymmetry": 0.62, "Vzz_axis": "at 63° to its shortest bond (to N)", "isotope": "14N", "quadrupole_coupling_size_MHz": 3.74, "highest_NQR_line_MHz": 3.38}, "N2": {"Vzz_1e21_V_per_m2": 9.22, "asymmetry": 0.48, "Vzz_axis": "at 20° to its shortest bond (to N)", "isotope": "14N", "quadrupole_coupling_size_MHz": 4.56, "highest_NQR_line_MHz": 3.96}, "N3": {"Vzz_1e21_V_per_m2": -8.57, "asymmetry": 0.52, "Vzz_axis": "at 53° to its shortest bond (to N)", "isotope": "14N", "quadrupole_coupling_size_MHz": 4.24, "highest_NQR_line_MHz": 3.73}, "N4": {"Vzz_1e21_V_per_m2": 1.91, "asymmetry": 0.85, "Vzz_axis": "at 16° to its shortest bond (to O)", "isotope": "14N", "quadrupole_coupling_size_MHz": 0.946, "highest_NQR_line_MHz": 0.912}, "N5": {"Vzz_1e21_V_per_m2": -7.14, "asymmetry": 0.77, "Vzz_axis": "at 42° to its shortest bond (to C)", "isotope": "14N", "quadrupole_coupling_size_MHz": 3.53, "highest_NQR_line_MHz": 3.33}, "N6": {"Vzz_1e21_V_per_m2": -8.32, "asymmetry": 0.61, "Vzz_axis": "at 52° to its shortest bond (to N)", "isotope": "14N", "quadrupole_coupling_size_MHz": 4.11, "highest_NQR_line_MHz": 3.71}, "H1": {"Vzz_1e21_V_per_m2": 3.3, "asymmetry": 0.12, "isotope": "2H", "quadrupole_coupling_size_MHz": 0.228, "highest_NQR_line_MHz": 0.178}, "H2": {"Vzz_1e21_V_per_m2": 3.49, "asymmetry": 0.12, "isotope": "2H", "quadrupole_coupling_size_MHz": 0.241, "highest_NQR_line_MHz": 0.188}, "H3": {"Vzz_1e21_V_per_m2": 3.72, "asymmetry": 0.11, "isotope": "2H", "quadrupole_coupling_size_MHz": 0.257, "highest_NQR_line_MHz": 0.2}, "H4": {"Vzz_1e21_V_per_m2": 3.23, "asymmetry": 0.12, "isotope": "2H", "quadrupole_coupling_size_MHz": 0.223, "highest_NQR_line_MHz": 0.174}}}, "ground_state": {"method": "r²SCAN+rVV10", "program": "dft", "energy_above_hull_meV_per_atom": 362, "magnetic_order": "none"}, "notes_on_the_results": {"notes": ["By Löwdin's projections, N2's p orbital along the axis of Vzz holds 0.99 electrons, and the two across it 1.43 each on average; N3's p orbital along the axis of Vzz holds 1.46 electrons, and the two across it 1.08 each on average; N6's p orbital along the axis of Vzz holds 1.46 electrons, and the two across it 1.08 each on average. These counts move charge from anions to cations, so they compare only between sites with like neighbours, and to about 0.03 electron. In our tests such counts followed large changes of a gradient, but not always those of about 10%.", "Where the asymmetry is near 1, Vzz's sign and axis say little."]}, "run_times": {"this_property": ["r²SCAN+rVV10 single point with electric field gradients (32 atoms, 140 k-points): 18 s on 16 vCPUs (AMD EPYC).", "r²SCAN+rVV10 single point (32 atoms, 140 k-points): 25 s on 16 vCPUs (AMD EPYC).", "Together these used 11 vCPU-minutes."]}}